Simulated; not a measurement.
{"formula": "La2FeIr4P3", "space_group": "P-4m2", "property": "Mössbauer parameters", "of": {"nucleus": "193Ir"}, "method": {"name": "r²SCAN", "program": "dft", "known_error": "These runs use the DFT code's usual PAW data, as the ground state did."}, "notes": ["The hyperfine field rests on the calculated magnetic order, leaves out its orbital and dipolar parts, which can be as large, and isn't given as a value. It has hardly been tested at this nucleus, and may be several times off.", "Spin–orbit coupling is left out, which can move the gradients at and beside Ir. In our tests it moved some heavy elements' by next to nothing, and Bi's in Bi₂Se₃ by over half.", "The gradients are those of the magnetic state, whose order, uneven filling of the orbitals or slight distortion can give a site a gradient or an asymmetry that the structure's symmetry forbids.", "A range runs over a site's atoms, which the magnetic state makes differ.", "The remaining notes are on the crystal's structure and ground state.", "r²SCAN puts the magnetic metals Cr, Fe and Co too low in energy beside many of their compounds, so one that has been made can seem unstable, most of all where that element is among its competing phases.", "r²SCAN can give a metal moments that are too large, or that the real one lacks, and can choose the wrong order."], "values": {"sites": {"Ir1": {"isomer_shift_mm_per_s": -0.91, "quadrupole_splitting_mm_per_s": -2.61, "Vzz_1e21_V_per_m2": -16.9, "asymmetry": 0.01, "Vzz_axis": "along c", "contact_hyperfine_field_T": null}, "Ir2": {"isomer_shift_mm_per_s": -0.97, "quadrupole_splitting_mm_per_s": -1.76, "Vzz_1e21_V_per_m2": -11.4, "asymmetry": 0.01, "Vzz_axis": "along c", "contact_hyperfine_field_T": null}, "Ir3": {"isomer_shift_mm_per_s": 0.78, "quadrupole_splitting_mm_per_s": {"from": 2.72, "to": 3.65}, "Vzz_1e21_V_per_m2": {"from": 16.4, "to": 23.1}, "asymmetry": {"from": 0.38, "to": 0.67}, "Vzz_axis": "at right angles to c", "contact_hyperfine_field_T": null}}, "mean_isomer_shift_mm_per_s": -0.08}, "structure": {"cell": {"a": 4.138, "c": 9.948}, "sites": [["La", "2g", 0, 0.5, 0.246], ["Fe", "1a", 0, 0, 0], ["Ir", "1c", 0.5, 0.5, 0.5], ["Ir", "1d", 0, 0, 0.5], ["Ir", "2g", 0, 0.5, 0.8736], ["P", "1b", 0.5, 0.5, 0], ["P", "2g", 0, 0.5, 0.6362]], "relaxed_in": "r²SCAN", "starting_structure": "a calculated one from the Alexandria database"}, "ground_state": {"method": "r²SCAN", "program": "dft", "energy_above_hull_meV_per_atom": 49, "magnetic_order": "antiferromagnetic"}, "notes_on_the_results": {"notes": ["The parameters are for atoms at rest. Velocities are for the γ ray of 73 keV. The splitting has the sign of eQVzz, for the ground level's tabulated quadrupole moment Q of +751 mb (Stone, IAEA, INDC(NDS)-0833, 2021). A site's number counts its element's sites in the structure's order.", "At Ir1 the calculation gives a contact hyperfine field of zero.", "At Ir2 the calculation gives a contact hyperfine field of size 8.3 T.", "At Ir3 the calculation gives a contact hyperfine field of size 0.0 to 19.8 T.", "By Löwdin's projections in the DFT code, Ir1's d orbitals hold 8.03 electrons, and dxy + dx²−y² − (dxz + dyz)/2 − dz² is −0.20, with z along the axis of Vzz; Ir2's d orbitals hold 8.03 electrons, and dxy + dx²−y² − (dxz + dyz)/2 − dz² is −0.16, with z along the axis of Vzz; Ir3's d orbitals hold 8.08 electrons, and dxy + dx²−y² − (dxz + dyz)/2 − dz² is 0.00, with z along the axis of Vzz. These counts move charge from anions to cations, so they compare only between sites with like neighbours, and to about 0.03 electron. A positive imbalance makes Vzz more positive, but uneven p orbitals, which aren't counted, often outweigh it.", "The isomer shift is against Ir metal, from the density at the nucleus by a straight line that is fitted to the measured shifts of 7 sites. So few sites make the known error itself unsure, and five of them are complex ions, which we calculated in salts of our own choice."]}, "run_times": {"this_property": ["r²SCAN single point with electric field gradients (20 atoms, 540 k-points, spin-polarised): 7.4 min on 16 vCPUs (Intel Xeon).", "r²SCAN single point with electric field gradients on a coarser k-mesh as a check (20 atoms, 280 k-points, spin-polarised): 4.2 min on 16 vCPUs (Intel Xeon).", "r²SCAN single point (20 atoms, 288 k-points, spin-polarised): 86 s on 16 vCPUs (AMD EPYC).", "Together these used 3.5 vCPU-hours."]}}